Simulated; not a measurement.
{"formula": "Cu2S", "space_group": "R-3m", "property": "elastic stiffness", "method": {"name": "r²SCAN, from the stresses under strains of about 1% with the atoms relaxed, at 0 K", "program": "dft", "known_error": "In our tests of r²SCAN on semiconductors and insulators without moments, the bulk modulus was typically 6% from the measured one (167 crystals), and the shear modulus 4%, mostly too high (57)."}, "notes": ["The constants are the independent ones, in Voigt's notation, with x along a and y in the plane of a and b.", "The first three moduli are a polycrystal's, as Hill's means of Reuss's and Voigt's bounds, and they give the sound speeds and the Debye temperature. The hydrostatic bulk modulus is a single crystal's, in the limit of zero pressure. The minimum conductivity is Cahill's estimate of what vibrations alone would carry in the same solid fully disordered, at high temperature, and isn't the crystal's.", "An elastically stable crystal can still have unstable vibrations.", "The remaining notes are on the crystal's structure and ground state.", "r²SCAN puts Cu's and Ag's filled d levels too high, so such a compound's gap is typically 0.6 to 1.1 eV too narrow, and can close."], "caution": "Some of these results are doubtful; see the notes after them.", "values": {"bulk_modulus_GPa": 23.8, "shear_modulus_GPa": 11.6, "young_modulus_GPa": 30.0, "poisson_ratio": 0.29, "elastically_stable": true, "elastic_constants_GPa": {"C11": 73.0, "C12": 46.7, "C13": 0.2, "C33": 25.5, "C44": 15.7, "C14": 11.4}, "density_g_per_cm3": 4.4, "hydrostatic_bulk_modulus_GPa": 18.0, "bulk_modulus_bounds_GPa": [18.0, 29.5], "shear_modulus_bounds_GPa": [6.1, 17.2], "universal_anisotropy_index": 9.8, "bulk_over_shear_modulus": 2.04, "young_moduli_along_x_y_z_GPa": [18.0, 18.0, 25.5], "linear_compressibilities_along_x_y_z_per_TPa": [8.29, 8.29, 39.1], "longitudinal_sound_speed_km_per_s": 2.99, "transverse_sound_speed_km_per_s": 1.63, "mean_sound_speed_km_per_s": 1.81, "debye_temperature_K": 199, "minimum_lattice_thermal_conductivity_W_per_m_K": 0.47}, "measured": ["Measured on Cu2S (phase not stated): Debye temperature 145 K.", "Measured on Cu2S (α, Aem2): Debye temperature 300 K.", "Measured on Cu2S (chalcocite, P21/c): density 5.8 g/cm³.", "Measured on Cu2S (rhombic, P21/c): density 5.6 g/cm³ (288 to 298 K).", "Measured on Cu2S (chalcocite, P21/c): density 5.6 g/cm³ (293 K)."], "structure": {"cell": {"a": 7.014, "c": 8.463}, "sites": [["Cu", "3a", 0, 0, 0], ["Cu", "9d", 0.5, 0, 0.5], ["S", "6c", 0, 0, 0.2618]], "relaxed_in": "r²SCAN", "starting_structure": "a calculated one from the Alexandria database"}, "ground_state": {"method": "r²SCAN", "program": "dft", "energy_above_hull_meV_per_atom": 76, "magnetic_order": "none"}, "notes_on_the_results": {"notes": ["The crystal is so anisotropic that its polycrystal's moduli are only a rough guide.", "The remaining notes are on the crystal's structure and ground state.", "The crystal's relaxation began in space group C2/m with 6 atoms in the primitive cell, and ended within 0.03 Å of the higher symmetry of space group R-3m.", "Another structure of this formula, one from the Materials Project in space group P2_1/c, lies 57 meV per atom below the crystal.", "Another structure of this formula, one from the Materials Project in space group P4_32_12, lies 52 meV per atom below the crystal."]}, "run_times": {"this_property": ["r²SCAN relaxation in a fixed cell for the elastic constants, 5 runs (6 atoms, 144 k-points): from 13 s (1 step) to 25 s (3 steps) on 4 vCPUs (Intel Xeon), summing to 1.8 min.", "r²SCAN relaxation in a fixed cell for the elastic constants, 4 runs (6 atoms, 144 k-points, 3 steps): 5 to 12 s each on 16 vCPUs, summing to 34 s.", "Together these used 16 vCPU-minutes."]}}